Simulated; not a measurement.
{"conductor": "Ru (hcp)", "grain_boundary": "asymmetric 22° boundary (10 -9 -1 7)/(5 -11 6 7)", "guest": "O", "series": ["One O atom in each repeat of the asymmetric 22° boundary (10 -9 -1 7)/(5 -11 6 7) of Ru (hcp)"], "method_of_the_energies": "Plane-wave PAW DFT in our DFT code, at 0 K, without vibrations or spin–orbit coupling. The periodic cell has 272 atoms, and two boundaries about 16 Å apart, which an inversion makes alike. r²SCAN relaxed its atoms (to 0.015 eV/Å, on a coarser mesh, and without the program's test for saddles) and its third vector. The energies are single points on a mesh of 18 k-points in the whole zone, in a single layer along the normal, with a Gaussian smearing of 0.15 eV extrapolated to none, and with the search for lower electronic states on. Those in PBEsol and RPBE are on r²SCAN's structures, scaled evenly to each method's own bulk volume. The plane waves fade out smoothly around 540 eV in r²SCAN, 510 eV in PBEsol and 510 eV in RPBE. The segregation energy is the cost of moving the guest to the boundary from the perfect crystal, so a negative one favours the boundary. In the perfect crystal the guest has the lowest of 3 forms that r²SCAN relaxed, in holes that a learned potential proposed or in an atom's place. That cell is fixed, and has 144 sites and 66 k-points. Any of the host's atoms that are gained or lost count at the bulk's energy. The clean boundary has the same cutoffs and k-points.", "method_of_the_resistance": "Landauer transmission at zero bias between two semi-infinite perfect crystals, from plane-wave PAW DFT in our DFT code, in r²SCAN, PBEsol and LAK (the meta-GGA of Lebeda, Aschebrock and Kümmel), all on one structure. The junction's potential comes from a slab of 400 atoms, with about 15 Å or more of each crystal, k-points that span 38 Å or more, a Gaussian smearing of 0.1 eV and no search for lower electronic states. Each crystal's potential comes from a bulk run of its own. The plane waves fade out smoothly around 540 eV in r²SCAN, 510 eV in PBEsol and 570 eV in LAK. The conductance per area, G, is averaged over the electrons' energies at 300 K, with the atoms at rest, and is summed over 50 inequivalent k-points in r²SCAN, on a fixed mesh of 12×8. With G₁ and G₂ the perfect crystals' ballistic conductances, the specific resistance is 1/G − (1/G₁ + 1/G₂)/2, a formula that takes the arriving electrons' directions to be randomised. 1 fΩ m² is 10⁻¹⁵ Ω m². The junction is one boundary of the periodic cell, cut midway to the next on each side, and not relaxed again. The program's second, refined self-consistent run was left out.", "structure_found_by": "The clean boundary is the lowest that r²SCAN relaxed after a search on learned potentials. The learned potential PET-MAD relaxed one O atom in each of 159 of the boundary's holes, which gave 136 unlike sites that lie within 4 Å of its plane and beside a disturbed atom. This series takes that potential's three lowest, and others spread evenly over its ranks. This one was number 85 from the lowest, and r²SCAN relaxed it, with no annealing. The guests repeat with the cell.", "tests": "For three lone O and C atoms at such boundaries in Ru and Cu, finer meshes at the boundary changed the segregation energy by at most 0.025 eV (2.5%). A finer sum over k-points, with 15 Å of each crystal in place of 11, changed the added resistance by at most 3% of itself. Thicker grains weren't tested with a guest. Without one, grains about 1.7 times as thick changed the resistance by 7% in MoSi2, by 4% in Cu and by under 2% in seven other conductors. On 15 ordered grain boundaries in 11 conductors, 25 Å of each crystal in the slab changed the resistance by at most 0.5%. As a second code, SIESTA with TBtrans repeated 21 of our smaller general boundaries and faults in PBEsol, on the same structures and by the same formula. Of those, 9 had guests, and all were drawn at random. Our DFT code's whole resistance differed from SIESTA's by a median 0.9%, and by at most 19%.", "lab_check": "We found no usable measurement of what a known amount of an impurity adds to a boundary's resistance. On elemental metals' clean boundaries this method missed its lab check, as in earlier studies, since real polycrystals resisted up to several times as much. These energies haven't been compared with measurements.", "geometry": {"chosen": "At random, from the boundaries with unlike planes on the two sides that fit a small periodic cell, are turned by over 15° and lie over 10° from a symmetric one. It stands for a general boundary, but isn't a draw from a real film's.", "lower grain": {"plane": "(10 -9 -1 7)", "along_x": "[-1 -4 5 -3]"}, "upper grain": {"plane": "(5 -11 6 7)", "along_x": "[-4 -1 5 -3]"}, "disorientation_deg": 22, "that_smallest_equivalent_rotation's_axis_from_the_boundary's_normal_deg": 68, "largest_strain_of_either_grain_in_the_plane_percent": 0.0, "r²SCAN_lattice_constants_A": [2.704, 2.704, 4.262]}, "guests_per_nm2": 0.84, "segregation_energy_eV": {"r²SCAN": -0.94, "PBEsol": -0.98, "RPBE": -0.88}, "resistance": {"r²SCAN": {"specific_resistance_fOhm_m2": 0.719, "conductance_per_fOhm_m2": 0.7415, "perfect_crystal's_ballistic_conductance_per_fOhm_m2": {"lower grain": 1.57, "upper grain": 1.61}, "percent_of_channels_reflected": {"lower grain": 52.8, "upper grain": 53.9}, "percent_that_must_reflect_for_want_of_a_channel_at_the_same_wavevector_of_this_cell": {"lower grain": 2.0, "upper grain": 4.0}, "change_in_the_resistance_on_every_other_k_point_percent": -0.1}, "PBEsol": {"specific_resistance_fOhm_m2": 0.724, "conductance_per_fOhm_m2": 0.7373, "perfect_crystal's_ballistic_conductance_per_fOhm_m2": {"lower grain": 1.56, "upper grain": 1.6}, "percent_of_channels_reflected": {"lower grain": 52.8, "upper grain": 53.9}, "percent_that_must_reflect_for_want_of_a_channel_at_the_same_wavevector_of_this_cell": {"lower grain": 2.0, "upper grain": 5.0}, "change_in_the_resistance_on_every_other_k_point_percent": -0.1}, "LAK": {"specific_resistance_fOhm_m2": 0.723, "conductance_per_fOhm_m2": 0.7402, "perfect_crystal's_ballistic_conductance_per_fOhm_m2": {"lower grain": 1.57, "upper grain": 1.61}, "percent_of_channels_reflected": {"lower grain": 53.0, "upper grain": 54.1}, "percent_that_must_reflect_for_want_of_a_channel_at_the_same_wavevector_of_this_cell": {"lower grain": 2.0, "upper grain": 4.0}, "change_in_the_resistance_on_every_other_k_point_percent": 0.0}}, "its_range_across_methods_as_percent_of_their_mean": 0.6, "resistivity_that_one_such_boundary_across_a_line_every_10_nm_would_add_uOhm_cm": {"r²SCAN": 7.19, "PBEsol": 7.24, "LAK": 7.23}, "the_clean_boundary": {"r²SCAN_energy_J_m2": 2.03, "specific_resistance_fOhm_m2": {"r²SCAN": 0.662, "PBEsol": 0.668, "LAK": 0.664}}, "added_resistance": {"fOhm_m2": {"r²SCAN": 0.057, "PBEsol": 0.056, "LAK": 0.059}, "as_percent_of_the_clean": {"r²SCAN": 8.6, "PBEsol": 8.4, "LAK": 8.9}, "agreement": "Every method has the resistance rise.", "fOhm_m2_on_every_other_k_point": {"r²SCAN": 0.059, "PBEsol": 0.057, "LAK": 0.06}}, "the_boundary": {"about": "In r²SCAN, against the perfect crystal with as many atoms. An atom is disturbed if its dozen or so nearest neighbours lie, as a root mean square, over 0.26 Å from their places on either side. Those counts, the distances and the holes are of the host's atoms alone. A guest's neighbours reach to 1.25 times its shortest bond to another element, allowing for the atoms' sizes.", "guests": [{"height_over_the_boundary's_plane_A": 2.1, "neighbours_A": [["Ru", 2.01], ["Ru", 2.02], ["Ru", 2.06], ["Ru", 2.12]], "Voronoi_volume_A3": 11.5, "Bader_charge_e": -0.97}], "the_guest_in_the_bulk": {"sort": "an added atom", "neighbours_A": [["Ru", 1.88], ["Ru", 1.91], ["Ru", 1.91], ["Ru", 1.91]], "Voronoi_volume_A3": 9.9, "Bader_charge_e": -0.98}, "farthest_that_a_host_atom_moved_A": 1.24, "with_the_guests": {"repeat's_area_A2": 118.5, "excess_volume_A3_per_A2": 0.3, "disturbed_atoms_per_nm2": 37.1, "thickness_of_their_layer_A": 7.1, "change_in_pairs_within_3.24_A_per_nm2": {"Ru–Ru": -15.2}, "shortest_distances_A": {"Ru–Ru": {"here": 2.35, "in_the_bulk": 2.64}}, "roomiest_hole's_distance_to_its_atoms_A": {"here": 2.14, "in_the_bulk": 1.89}}, "clean": {"repeat's_area_A2": 118.5, "excess_volume_A3_per_A2": 0.27, "disturbed_atoms_per_nm2": 32.1, "thickness_of_their_layer_A": 5.0, "change_in_pairs_within_3.24_A_per_nm2": {"Ru–Ru": -13.5}, "shortest_distances_A": {"Ru–Ru": {"here": 2.38, "in_the_bulk": 2.64}}, "roomiest_hole's_distance_to_its_atoms_A": {"here": 2.12, "in_the_bulk": 1.89}}}, "structure": {"repeat_in_the_plane_A": [[8.3278, 0.0, 0.0], [3.4715, 14.2352, 0.0]], "lower_crystal": {"fills_the_heights_below_A": 0.0, "vectors_A": [[-8.3278, 0.0, 0.0], [-3.4715, -14.2352, 0.0], [-2.1951, 1.5626, 0.2277]], "atoms_A": [["Ru", 7.104, 7.653, -0.095], ["Ru", 6.452, 6.411, 2.144]]}, "atoms_between_A": [["Ru", 4.684, 6.592, 0.104], ["Ru", 4.898, 9.22, 0.149], ["Ru", 2.492, 8.153, 0.325], ["Ru", 2.716, 10.795, 0.385], ["Ru", 8.643, 9.703, 0.544], ["Ru", 8.852, 12.338, 0.565], ["Ru", 6.448, 11.274, 0.78], ["Ru", 6.654, 13.898, 0.829], ["Ru", 4.251, 12.833, 1.021], ["Ru", 0.975, 1.225, 1.043], ["Ru", 6.919, 0.142, 1.221], ["Ru", 7.136, 2.791, 1.267], ["Ru", 4.728, 1.713, 1.466], ["Ru", 4.902, 4.353, 1.467], ["Ru", 2.49, 3.302, 1.698], ["Ru", 2.721, 5.938, 1.761], ["Ru", 8.644, 4.872, 1.93], ["Ru", 8.844, 7.506, 1.958], ["Ru", 6.429, 6.41, 2.105], ["Ru", 6.667, 9.027, 2.158], ["Ru", 4.265, 7.981, 2.392], ["Ru", 4.472, 10.62, 2.446], ["Ru", 10.376, 9.548, 2.638], ["Ru", 10.609, 12.183, 2.66], ["Ru", 8.207, 11.058, 2.789], ["Ru", 8.444, 13.705, 2.831], ["Ru", 6.021, 12.66, 3.068], ["Ru", 2.732, 1.068, 3.101], ["Ru", 8.903, 2.617, 3.345], ["Ru", 0.328, -0.007, 3.362], ["Ru", 6.623, 4.179, 3.451], ["Ru", 6.52, 1.503, 3.522], ["Ru", 4.254, 3.113, 3.694], ["Ru", 4.495, 5.718, 3.778], ["Ru", 2.109, 4.679, 4.0], ["Ru", 2.257, 7.337, 4.009], ["Ru", 8.13, 6.238, 4.112], ["Ru", 8.395, 8.88, 4.306], ["Ru", 6.224, 10.394, 4.374], ["Ru", 6.018, 7.769, 4.383], ["Ru", 3.763, 9.415, 4.662], ["Ru", 4.027, 12.033, 4.748], ["Ru", 9.948, 11.015, 4.966], ["Ru", 7.823, 12.385, 4.982], ["Ru", 4.5, 0.846, 4.998], ["Ru", 10.192, 13.598, 5.257], ["Ru", 5.629, 14.052, 5.344], ["Ru", 2.39, 2.423, 5.408], ["Ru", 8.33, 4.023, 5.44], ["Ru", 6.048, 2.891, 5.619], ["Ru", 8.415, 1.35, 5.659], ["Ru", 3.967, 7.145, 5.923], ["Ru", 3.84, 4.447, 6.03], ["Ru", 6.24, 5.48, 6.097], ["Ru", 9.505, 6.488, 6.235], ["Ru", 10.094, 8.996, 6.451], ["Ru", 5.567, 9.099, 6.529], ["Ru", 5.887, 11.766, 6.571], ["Ru", 7.708, 8.219, 6.911], ["Ru", 3.434, 10.896, 7.03], ["Ru", 7.859, 13.638, 7.097], ["Ru", 3.982, 13.406, 7.261], ["Ru", 1.411, 4.223, 7.309], ["Ru", 4.57, 1.999, 7.373], ["Ru", 6.764, 0.936, 7.495], ["Ru", 8.158, 10.926, 7.551], ["Ru", 2.262, 1.071, 7.782], ["Ru", 6.999, 3.59, 7.808], ["Ru", 3.148, 5.972, 7.932], ["Ru", 9.999, 12.618, 8.156], ["Ru", 3.726, 8.549, 8.165], ["Ru", 7.737, 6.028, 8.234], ["Ru", 3.272, 3.504, 8.658], ["Ru", 5.687, 10.319, 8.662], ["Ru", 9.617, 7.7, 8.706], ["Ru", 5.357, 5.204, 8.869], ["Ru", 6.249, 12.851, 8.945], ["Ru", 10.261, 10.191, 9.086], ["O", 7.84, 1.275, 9.224], ["Ru", 0.862, 2.762, 9.286], ["Ru", 5.931, 7.748, 9.33], ["Ru", 4.785, 0.247, 9.452], ["Ru", 3.853, 11.924, 9.567], ["Ru", 1.474, 5.284, 9.743], ["Ru", 7.883, 9.422, 9.801], ["Ru", 5.456, 2.78, 9.901], ["Ru", 1.048, 0.214, 9.998], ["Ru", 8.472, 11.947, 10.189], ["Ru", 3.512, 6.955, 10.209], ["Ru", 7.423, 4.434, 10.368], ["Ru", 4.124, 9.471, 10.579], ["Ru", 3.059, 1.883, 10.617], ["Ru", 8.074, 6.967, 10.748], ["Ru", 10.399, 13.59, 10.756], ["Ru", 3.733, 4.42, 11.011], ["Ru", 6.093, 11.174, 11.04], ["Ru", 7.618, 1.919, 11.226], ["Ru", 10.053, 8.635, 11.244], ["Ru", 6.748, 13.67, 11.449], ["Ru", 5.684, 6.142, 11.456], ["Ru", 10.688, 11.162, 11.619], ["Ru", 1.3, 3.627, 11.73], ["Ru", 6.318, 8.66, 11.847], ["Ru", 5.238, 1.11, 11.948], ["Ru", 4.331, 12.846, 12.131], ["Ru", 1.952, 6.166, 12.171], ["Ru", 8.278, 10.348, 12.334], ["Ru", 5.901, 3.652, 12.369], ["Ru", 1.504, 1.121, 12.586], ["Ru", 3.92, 7.861, 12.66], ["Ru", 8.936, 12.862, 12.778], ["Ru", 7.867, 5.343, 12.861], ["Ru", 4.559, 10.385, 13.048], ["Ru", 3.483, 2.827, 13.08], ["Ru", 8.512, 7.878, 13.257], ["Ru", 7.431, 0.319, 13.293], ["Ru", 4.144, 5.369, 13.5], ["Ru", 6.534, 12.072, 13.53], ["Ru", 8.088, 2.848, 13.711], ["Ru", 10.478, 9.564, 13.746], ["Ru", 3.708, 0.351, 13.952], ["Ru", 6.111, 7.052, 13.972], ["Ru", 11.127, 12.081, 14.16], ["Ru", 1.733, 4.546, 14.221], ["Ru", 6.758, 9.582, 14.384], ["Ru", 5.682, 2.039, 14.449], ["Ru", 2.375, 7.084, 14.637], ["Ru", 4.773, 13.769, 14.665], ["Ru", 6.335, 4.571, 14.869], ["Ru", 8.724, 11.272, 14.88], ["Ru", 1.956, 2.059, 15.08], ["Ru", 4.351, 8.773, 15.122], ["Ru", 9.377, 13.794, 15.305], ["Ru", 8.299, 6.261, 15.35], ["Ru", 5.004, 11.298, 15.544], ["Ru", 3.929, 3.751, 15.586]], "upper_crystal": {"fills_the_heights_above_A": 15.671, "vectors_A": [[-8.3278, 0.0, 0.0], [-3.4715, -14.2352, 0.0], [-4.3766, -2.5046, 0.2277]], "atoms_A": [["Ru", 10.482, 9.559, 13.755], ["Ru", 8.952, 8.788, 15.766]]}}, "run_times": ["relaxations of the guest in the boundary's holes, on the learned potential PET-MAD (272 atoms): 1,185 s on 32 vCPUs (AMD EPYC).", "r²SCAN relaxation of the boundary with its guest, in our DFT code (272 atoms): 31 s on one H200.", "r²SCAN single points of the grains' perfect crystals, in our DFT code, 2 runs (2 atoms): 7 to 12 s each on one H200.", "r²SCAN relaxation of the clean boundary, in our DFT code (270 atoms): 11 s on one H200.", "relaxations of the guest in the perfect crystal's holes, on the learned potential PET-MAD (145 atoms): 95 s on 16 vCPUs (Intel Xeon).", "r²SCAN relaxation of the guest in the perfect crystal, in our DFT code, 3 runs (144 to 145 atoms): 184 to 344 s each on 16 vCPUs (AMD EPYC).", "r²SCAN single point of the perfect supercell, in our DFT code (144 atoms): 56 s on 16 vCPUs (AMD EPYC).", "r²SCAN single point of the guest in the perfect crystal, in our DFT code (145 atoms): 90 s on one H200.", "r²SCAN single point of the perfect supercell, in our DFT code (144 atoms): 72 s on one H200.", "PBEsol relaxation of the bulk, in our DFT code (2 atoms): 8 s on 16 vCPUs (AMD EPYC).", "PBEsol single point of the guest in the perfect crystal, in our DFT code (145 atoms): 56 s on one H200.", "PBEsol single point of the perfect supercell, in our DFT code (144 atoms): 40 s on one H200.", "RPBE relaxation of the bulk, in our DFT code (2 atoms): 9 s on 16 vCPUs (AMD EPYC).", "RPBE single point of the guest in the perfect crystal, in our DFT code (145 atoms): 57 s on one H200.", "RPBE single point of the perfect supercell, in our DFT code (144 atoms): 44 s on one H200.", "r²SCAN single point of the bicrystal with its guests, in our DFT code (272 atoms): 203 s on one H200.", "PBEsol single point of the bicrystal with its guests, in our DFT code (272 atoms): 89 s on one H200.", "PBEsol single points of the grains' perfect crystals, in our DFT code (2 atoms): 11 s on one H200.", "RPBE single point of the bicrystal with its guests, in our DFT code (272 atoms): 95 s on one H200.", "RPBE single points of the grains' perfect crystals, in our DFT code (2 atoms): 26 s on one H200.", "r²SCAN single point of the bicrystal, in our DFT code (270 atoms): 165 s on one H200.", "PBEsol single point of the bicrystal, in our DFT code (270 atoms): 92 s on one H200.", "RPBE single point of the bicrystal, in our DFT code (270 atoms): 92 s on one H200.", "r²SCAN transmission in our DFT code, 2 runs (399 to 400 atoms): 452 to 454 s each on one H200.", "PBEsol transmission in our DFT code, 2 runs (399 to 400 atoms): 395 to 405 s each on one H200.", "LAK transmission in our DFT code, 2 runs (399 to 400 atoms): 505 to 567 s each on one H200.", "r²SCAN relaxation of the boundary with its guests taken out again, in our DFT code (270 atoms): 28 s on one H200."]}